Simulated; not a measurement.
{"formula": "RbLaPdO3", "space_group": "C2/m", "property": "effective masses", "method": {"name": "r²SCAN without spin–orbit coupling or phonons, as the bare bands' conductivity masses, averaged over each edge's carriers at 300 K", "program": "The DFT code and BoltzTraP2 26.3.1"}, "notes": ["A carrier's mass is the harmonic mean over directions.", "The distance to the next band is the least at one k-point, among the states within 0.1 eV of the edge.", "Values are capped at 50 mₑ. A heavier mass is only rough, and the interpolation's noise can make it far too light.", "Coordinates of k are in the reciprocal axes of the conventional cell."], "caution": "Some of these results are doubtful; see the notes after them.", "structure": {"cell": {"a": 13.509, "b": 3.997, "c": 7.804, "beta": 105.18}, "sites": [["Rb", "4i", 0.1398, 0, 0.0625], ["La", "4i", 0.1501, 0, 0.5797], ["Pd", "4i", 0.4921, 0, 0.7149], ["O", "4i", 0.0075, 0, 0.314], ["O", "4i", 0.3333, 0, 0.6296], ["O", "4i", 0.3519, 0, 0.2275]], "relaxed_in": "r²SCAN", "starting_structure": "a calculated one, made by putting other elements into a structure from the Materials Project or the Crystallography Open Database and relaxing it with the learned potential PET-OMat"}, "values": {"electron_mass_mₑ": 0.49, "electron_masses_by_direction_mₑ": {"along b": 0.18, "at 2° from a": 2.7, "at 2° from the normal to the ab plane": 32}, "electron_density_of_states_mass_mₑ": 1.7, "effective_density_of_conduction_states_at_300_K_per_cm3": 5.8e+19, "conduction_bottom_at": "zone-boundary point k = (1, 0, 0)", "distance_to_the_next_conduction_band_eV": 0.11, "hole_mass_mₑ": 3.3, "hole_masses_by_direction_mₑ": {"along b": 1.3, "along c": 8.8, "normal to the bc plane": "over 50"}, "hole_density_of_states_mass_mₑ": 6.7, "effective_density_of_valence_states_at_300_K_per_cm3": 4.3e+20, "valence_top_at": "zone-boundary point k = (0.5, 0.5, 0)", "distance_to_the_next_valence_band_eV": 0.1}, "ground_state": {"method": "r²SCAN", "program": "dft", "energy_above_hull_meV_per_atom": 0, "magnetic_order": "none"}, "notes_on_the_results": {"notes": ["Holes, whose edge lies at the zone-boundary point k = (0.5, 0.5, 0): 1.26 mₑ along b, 8.78 along c and 120 normal to the bc plane, with a harmonic mean of 3.28. Their density-of-states mass, with all bands and valleys, is 6.67 mₑ. At the edge's own wavevector, the next band lies 0.17 eV lower. Among the states within 0.1 eV of the edge, that vertical distance falls to about 0.10 eV.", "The gap of these bands, 0.66 eV, is well under HSE06's with spin–orbit coupling, 2.15, so a light band's mass is probably too light.", "The remaining notes are on the crystal's structure and ground state.", "In our tests on compounds of Rh, Ir, Pd, Pt or Au with oxygen or a halogen, so narrow a gap in r²SCAN was typically 45 to 65% narrower than HSE06's, which may itself be too wide."], "on_the_method": {"known_error": "We have no test on bands as narrow as its holes', whose masses depend strongly on the functional, and whose real carriers often hop as small polarons."}}, "run_times": {"this_property": ["r²SCAN single point with band energies, 5 runs (12 atoms, 120 k-points): from 5 s (bands at 80 k-points) to 21 s (bands at 284 k-points) on 16 vCPUs, summing to 50 s.", "r²SCAN single point with band energies (12 atoms, 120 k-points, bands at 1 k-point): 14 s on 4 vCPUs (Intel Xeon).", "BoltzTraP2, band interpolation and Boltzmann transport (12 atoms, 6 bands, 578 irreducible k-points): 8 s on 4 vCPUs (AMD EPYC).", "Together these used 15 vCPU-minutes."]}}